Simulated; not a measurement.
{"formula": "Co3Ni8", "space_group": "C2/m", "property": "electric field gradients and quadrupole couplings", "method": {"name": "r²SCAN", "program": "our DFT code", "known_error": "In our tests on 74 crystals, none a known magnet or with a U, 83 quadrupole couplings lay typically 10% from the measured ones, but small ones can be far off, and in four salts with nearly degenerate d orbitals Fe's Mössbauer splittings were mostly 1.6 to 3 times too large."}, "notes": ["The gradients are for atoms at rest. Vzz is the tensor's principal value of largest size. A coupling is the size of eQVzz/h, for the isotope's tabulated quadrupole moment Q (Stone, IAEA, INDC(NDS)-0833, 2021). A site's number counts its element's sites in the structure's order.", "The gradient at Ni1, Ni2, Ni3 and Ni4 is less sure than the known error says. In our repeats of gradients over 0.3 × 10²¹ V/m² that passed our other checks, our DFT code's and VASP's sizes differed by over a quarter at 17 of 48 sites of Ni and 12 of 44 of Ir, against 4% of all others.", "The gradients are those of the magnetic state, whose order, uneven filling of the orbitals or slight distortion can give a site a gradient or an asymmetry that the structure's symmetry forbids. Where it makes a site's atoms differ, the largest is given. An NQR line leaves out the hyperfine field of that order, which would split it.", "The remaining notes are on the crystal's structure and ground state.", "r²SCAN puts the magnetic metals Cr, Fe and Co too low in energy beside many of their compounds, so one that has been made can seem unstable, most of all where that element is among its competing phases.", "r²SCAN can give a metal moments that are too large, or that the real one lacks, and can choose the wrong order."], "caution": "Some of these results are doubtful; see the notes after them.", "values": {"sites": {"Co1": {"Vzz_1e21_V_per_m2": -2.64, "asymmetry": 0.09, "Vzz_axis": "at 87° to its shortest bond (to Co)", "isotope": "59Co", "quadrupole_coupling_size_MHz": 26.8, "highest_NQR_line_MHz": 5.73}, "Co2": {"Vzz_1e21_V_per_m2": -1.97, "asymmetry": 0.39, "Vzz_axis": "at 86° to its shortest bond (to Co)", "isotope": "59Co", "quadrupole_coupling_size_MHz": 20.0, "highest_NQR_line_MHz": 4.23}, "Ni1": {"Vzz_1e21_V_per_m2": 1.15, "asymmetry": 0.62, "isotope": "61Ni", "quadrupole_coupling_size_MHz": 4.51, "highest_NQR_line_MHz": 2.4}, "Ni2": {"Vzz_1e21_V_per_m2": -1.03, "asymmetry": 0.61, "isotope": "61Ni", "quadrupole_coupling_size_MHz": 4.03, "highest_NQR_line_MHz": 2.14}, "Ni3": {"Vzz_1e21_V_per_m2": -0.91, "asymmetry": 0.1, "isotope": "61Ni", "quadrupole_coupling_size_MHz": 3.56, "highest_NQR_line_MHz": 1.78}, "Ni4": {"Vzz_1e21_V_per_m2": -0.79, "asymmetry": 0.98, "isotope": "61Ni", "quadrupole_coupling_size_MHz": 3.08, "highest_NQR_line_MHz": 1.77}}}, "structure": {"cell": {"a": 7.864, "b": 3.468, "c": 8.802, "beta": 104.37}, "sites": [["Co", "2a", 0, 0, 0], ["Co", "4i", 0.4572, 0, 0.1813], ["Ni", "4i", 0.0874, 0, 0.6361], ["Ni", "4i", 0.1833, 0, 0.2708], ["Ni", "4i", 0.2717, 0, 0.9096], ["Ni", "4i", 0.3621, 0, 0.5464]], "relaxed_in": "r²SCAN", "starting_structure": "a calculated one from the Alexandria database"}, "ground_state": {"method": "r²SCAN", "program": "our DFT code", "energy_above_hull_meV_per_atom": 10, "magnetic_order": "ferromagnetic"}, "notes_on_the_results": {"notes": ["By Löwdin's projections, Co1's d orbitals hold 7.73 electrons, and dxy + dx²−y² − (dxz + dyz)/2 − dz² is −0.09, with z along the axis of Vzz; Co2's d orbitals hold 7.73 electrons, and dxy + dx²−y² − (dxz + dyz)/2 − dz² is −0.07, with z along the axis of Vzz. These counts move charge from anions to cations, so they compare only between sites with like neighbours, and to about 0.03 electron. A positive imbalance makes Vzz more positive, but uneven p orbitals, which aren't counted, often outweigh it.", "At Ni1, Ni2, Ni3 and Ni4, a coarser mesh of k-points may change the gradient by up to a quarter, or by 0.04 × 10²¹ V/m² where it is small.", "Where the asymmetry is near 1, Vzz's sign and axis say little."]}, "run_times": {"this_property": ["Our DFT code, r²SCAN single point with electric field gradients, 2 runs (11 atoms, spin-polarised): 77 s (768 k-points) and 3.3 min (1,920 k-points) on 16 vCPUs (AMD EPYC).", "Our DFT code, r²SCAN single point (11 atoms, 768 k-points, spin-polarised): 1.9 min on 16 vCPUs (AMD EPYC).", "Together these used 1.7 vCPU-hours."]}}